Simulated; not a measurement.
{"formula": "BaSr2(BO3)2", "space_group": "C2/m", "property": "refractive index and optical absorption", "method": {"name": "r²SCAN by independent particles, moved to HSE06's gap, without excitons, local fields, phonons or spin–orbit coupling", "program": "dft", "known_error": "In our tests on 54 crystals with direct gaps over 1.2 eV, it missed the refractive index measured below the gap by 3% on average, while Abbe numbers were about a quarter too high, and absorption near the edge was often only half the measured."}, "notes": ["The remaining notes are on the crystal's structure and ground state.", "The gap in r²SCAN is typically 20 to 30% too narrow, by our tests."], "structure": {"cell": {"a": 9.292, "b": 5.22, "c": 7.217, "beta": 114.18}, "sites": [["Ba", "2a", 0, 0, 0], ["Sr", "4i", 0.1904, 0, 0.6456], ["B", "4i", 0.4721, 0, 0.2817], ["O", "4i", 0.3121, 0, 0.1719], ["O", "8j", 0.057, 0.2728, 0.3331]], "relaxed_in": "r²SCAN", "starting_structure": "a calculated one from the Open Quantum Materials Database"}, "values": {"refractive_index_at_long_wavelengths": 1.72, "electronic_permittivity": 2.94, "refractive_index_at_589_nm": 1.73, "refractive_index_at_589_nm_by_polarisation": {"at 8° from c": 1.7, "along b": 1.74, "nearly perpendicular to the bc plane": 1.76}, "birefringence_at_long_wavelengths": 0.059, "birefringence_at_589_nm": 0.061, "abbe_number": 55, "onset_of_direct_absorption_at_1_per_μm_eV": 5.93, "onset_above_band_gap_eV": 1.24, "onset_of_direct_absorption_at_10_per_μm_eV": 6.94, "direct_absorption_at_589_nm_per_μm": 0, "efficiency_of_an_ideal_solar_cell_0.5_μm_thick_by_direct_absorption_percent": 0.0}, "ground_state": {"method": "r²SCAN", "program": "dft", "energy_above_hull_meV_per_atom": 84, "magnetic_order": "none"}, "notes_on_the_results": {"notes": ["Every transition is moved up by 1.09 eV, which makes the least direct gap 4.68 eV, as in HSE06. That is also its band gap.", "The transition across r²SCAN's least direct gap, at Γ, is weak: its Kane energy 2|p|²/m is 0.03 eV, as a mean over polarisations. The first transition at that point whose mean Kane energy is 1 eV or more lies 2.10 eV higher.", "Direct absorption that is under 1 per μm, but can still matter in a thick piece, begins at the least direct gap of 4.68 eV.", "Some polarisation reaches 1 per μm at 5.40 eV, and at 6.03 eV all of them do, a spread of 0.63 eV. The first polarisation lies along b and the last at 5° from c, 90° apart. In between, the strongest absorption falls back to 1.7 per μm, at 5.93 eV.", "Up to 12 eV, the mean ε₂, smoothed by 0.1 eV, has peaks of 2.4 at 8.0 eV and 3.8 at 9.9 eV.", "The onsets share the error of HSE06's gap. In our tests on crystals other than halides to which it gave 4 to 6 eV, HSE06 missed 14 measured band gaps by 0.4 eV on average, nearly always too narrow, and 28 edges of absorption by as much, either way."]}, "run_times": {"this_property": ["HSE06 single point with band energies (11 atoms, 30 k-points, bands at 4 k-points): 10 s on 16 vCPUs (AMD EPYC).", "r²SCAN single point with independent-particle optics (11 atoms, 108 k-points, 86 bands, k·p interpolation between the k-points): 51 s on 4 vCPUs (AMD EPYC).", "r²SCAN single point with independent-particle optics (11 atoms, 108 k-points, 1 k-point for the optics, 35 empty bands): 14 s on 4 vCPUs (AMD EPYC).", "Together these used 7.0 vCPU-minutes."]}}